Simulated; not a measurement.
{"formula": "K3MgBr5", "space_group": "I4/mcm", "property": "Bader charges", "method": {"name": "r²SCAN+rVV10, with Bader's analysis of the density", "program": "our DFT code", "known_error": "In our tests on over 100 crystals, our DFT code's and VASP's mean charges of an element differed by 0.01 e in the median, and by about 0.3 e at most, in perchlorates, where our DFT code's match a calculation with all the electrons."}, "notes": ["A Bader charge is not an oxidation state: in a salt it's usually smaller, and in an alloy it also counts how the atoms share the space.", "Our own script averages the atoms' charges, and gives any maximum of the density on a bond between two like atoms of a non-metal or metalloid to those atoms.", "The remaining notes are on the crystal's structure and ground state.", "The gap of a halide in r²SCAN+rVV10 is typically 25 to 35% too narrow, by our tests."], "structure": {"cell": {"a": 8.71, "c": 15.048}, "sites": [["K", "4a", 0, 0, 0.25], ["K", "8h", 0.1553, 0.6553, 0], ["Mg", "4b", 0, 0.5, 0.25], ["Br", "4c", 0, 0, 0], ["Br", "16l", 0.156, 0.656, 0.3527]], "relaxed_in": "r²SCAN+rVV10", "starting_structure": "a calculated one from the Alexandria database"}, "values": {"mean_charges_e": {"K": 0.86, "Mg": 1.69, "Br": -0.85}, "mean_basin_volumes_Å3": {"K": 22.0, "Mg": 6.2, "Br": 42.7}}, "ground_state": {"method": "r²SCAN+rVV10", "program": "our DFT code", "energy_above_hull_meV_per_atom": 33, "magnetic_order": "none"}, "run_times": {"this_property": ["Our DFT code, r²SCAN+rVV10 single point with Bader charges (18 atoms, 75 k-points): 42 s on 4 vCPUs (Intel Xeon)."]}}